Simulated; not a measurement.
{"formula": "Pd5ZnAl2", "space_group": "I4/mmm", "property": "plasma frequency and Fermi velocity", "method": {"name": "r²SCAN", "program": "The DFT code and BoltzTraP2 26.3.1", "known_error": "In our tests on 28 metals, its plasma frequencies missed the measured ones by 13% in the median and were mostly too high, most of all in the magnets Fe and FeSn, at 1.7 and 2.6 times the measured."}, "notes": ["BoltzTraP2 interpolated the bands from 161 irreducible k-points. The sums over the Fermi surface are at 300 K, without spin–orbit coupling. The plasma frequency is Drude's, unscreened. All electrons are taken to have one mean free path λ, which isn't calculated. Correlations that make electrons heavier are left out."], "caution": "The crystal's structure or ground state is in some doubt; see the notes after the results.", "structure": {"cell": {"a": 4.078, "c": 13.791}, "sites": [["Pd", "2a", 0, 0, 0], ["Pd", "8g", 0, 0.5, 0.1363], ["Zn", "2b", 0, 0, 0.5], ["Al", "4e", 0, 0, 0.2485]], "relaxed_in": "r²SCAN", "starting_structure": "a calculated one from the Open Quantum Materials Database"}, "values": {"plasma_frequency_eV": 6.18, "rms_fermi_velocity_1e5_m_per_s": 7.93, "resistivity_times_mean_free_path_1e-16_ohm_m2": 10.8, "lowest_plasma_frequency_eV": 5.61, "highest_plasma_frequency_eV": 7.17, "resistivity_times_mean_free_path_along_best_axis_1e-16_ohm_m2": 8.4, "resistivity_times_mean_free_path_along_worst_axis_1e-16_ohm_m2": 12.6}, "ground_state": {"method": "r²SCAN", "program": "dft", "energy_above_hull_meV_per_atom": 60, "magnetic_order": "none"}, "notes_on_the_results": {"notes": ["The plasma frequency is 5.61 eV in the ab plane and 7.17 along c, with a root mean square of 6.18. On their own k-mesh, these sums have 0.33 states per eV and atom at the Fermi level.", "The resistivity times λ is 12.6 × 10⁻¹⁶ Ω m² in the ab plane and 8.40 along c, with a harmonic mean of 10.8.", "The remaining notes are on the crystal's structure and ground state.", "Another structure of this formula, one from Alexandria in space group Pbam, lies 39 meV per atom below the crystal."]}, "run_times": {"this_property": ["r²SCAN single point with band energies, 2 runs (8 atoms, 400 k-points): 14 s (bands at 87 k-points) and 19 s (bands at 161 k-points) on 4 vCPUs (Intel Xeon).", "r²SCAN single point with band energies (8 atoms, 400 k-points, bands at 320 k-points): 13 s on 16 vCPUs (Intel Xeon).", "BoltzTraP2, band interpolation and Boltzmann transport, 2 runs (8 atoms, 6 bands): 11 s (161 irreducible k-points) and 12 s (87 irreducible k-points) on 4 vCPUs (Intel Xeon).", "Together these used 7.2 vCPU-minutes."]}}